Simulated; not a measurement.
{"formula": "Cs2Rb2PtO4", "space_group": "C2/m", "property": "refractive index and optical absorption", "method": {"name": "r²SCAN by independent particles, moved to HSE06's gap, without excitons, local fields, phonons or spin–orbit coupling", "program": "dft", "known_error": "We have no test on magnets, and in our tests on 54 other crystals with direct gaps over 1.2 eV, it missed the refractive index measured below the gap by 3% on average."}, "notes": ["Spin–orbit coupling, which is left out, may change the gap and this spectrum.", "The onsets share the error of HSE06's gap. In our one test on a magnet of a 4d or 5d metal HSE06's gap was about 2 eV wider than the measured one, and in 44 magnetic insulators of 3d metals it missed by 0.7 eV on average.", "The remaining notes are on the crystal's structure and ground state.", "The magnetic orders were compared without spin–orbit coupling, which is strong on Pt, and can change which is lowest.", "r²SCAN can choose the wrong magnetic order, or give one to a crystal that really has none."], "caution": "Some of these results are doubtful; see the notes after them.", "structure": {"cell": {"a": 10.237, "b": 6.641, "c": 6.352, "beta": 108.76}, "sites": [["Cs", "4i", 0.3849, 0, 0.1702], ["Rb", "4i", 0.1913, 0, 0.5913], ["Pt", "2a", 0, 0, 0], ["O", "8j", 0.1104, 0.2068, 0.1932]], "relaxed_in": "r²SCAN", "starting_structure": "a calculated one, made by putting other elements into a structure from the Materials Project or the Crystallography Open Database and relaxing it with the learned potential PET-OMat"}, "values": {"refractive_index_at_long_wavelengths": 2.03, "electronic_permittivity": 4.13, "refractive_index_at_589_nm": 2.05, "refractive_index_at_589_nm_by_polarisation": {"at 33° from a": 1.66, "at 56° from c": 2.19, "at 22° from b": 2.25}, "birefringence_at_long_wavelengths": 0.372, "birefringence_at_589_nm": 0.589, "abbe_number": null, "onset_of_direct_absorption_at_1_per_μm_eV": 1.48, "onset_above_band_gap_eV": 0.02, "onset_of_direct_absorption_at_10_per_μm_eV": 1.77, "direct_absorption_at_589_nm_per_μm": 1.3, "efficiency_of_an_ideal_solar_cell_0.5_μm_thick_by_direct_absorption_percent": 26.7}, "ground_state": {"method": "r²SCAN", "program": "dft", "energy_above_hull_meV_per_atom": 0, "magnetic_order": "antiferromagnetic"}, "notes_on_the_results": {"notes": ["Every transition is moved up by 1.17 eV, which makes the least direct gap 1.48 eV, as in HSE06. The band gap in HSE06 is 1.46 eV, and without phonons nothing is absorbed between the two.", "The transition across r²SCAN's least direct gap is forbidden or nearly so: its Kane energy 2|p|²/m is under 0.01 eV. No transition at that point up to 3.0 eV higher has a mean Kane energy of 1 eV.", "Some polarisation reaches 1 per μm at 1.48 eV, and at 1.79 eV all of them do, a spread of 0.31 eV. The first polarisation lies at 33° from a and the last at 42° from c, 86° apart.", "Up to 8 eV, the mean ε₂, smoothed by 0.1 eV, has 5 peaks, of which the lowest in energy and the most prominent are 1.1 at 1.8 eV, 4.5 at 3.0 eV, 4.2 at 3.9 eV and 2.6 at 6.6 eV.", "Light of 589 nm lies above the direct gap, so the index there is the real part of a complex one, which we haven't tested and which can change fast with the wavelength. The mean index rises by 0.4339 from 656 to 486 nm, for an Abbe number of 2.4, which doesn't count, since the crystal absorbs at or near those wavelengths.", "Sunlight (AM1.5G) offers 30.5 mA/cm² above the band gap of 1.46 eV, of which a film 500 nm thick on a mirror, with no reflection at its front, absorbs 25.1. With only the radiative loss of a perfect absorber with that gap, a film's efficiency would be 26.7%. That is as uncertain as the absorption near the edge.", "The shift exceeds the gap that it corrects, so the strength of the absorption near the edge is uncertain. Where that absorption is strong, the index is uncertain too, even at long wavelengths. In a magnet one shift for all transitions is crude, and those within an ion's own shell, which colour many such crystals, are missing. Its magnetic order, with its orbitals, has less symmetry than the given structure, and so adds to any difference between polarisations. Domains, or warmth, would average that part out. If p, d or f levels of Pt form a band edge, spin–orbit coupling mixes them, which can brighten a weak or forbidden transition, though not one that parity forbids, and can shrink the spread between polarisations.", "HSE06 can hold up moments and open a false gap in a compound of a 4d or 5d metal that is really a metal, as many ruthenates and molybdates are.", "The remaining notes are on the crystal's structure and ground state.", "In its magnetic order, a distortion strains the crystal by up to 0.5% and shifts atoms by up to 0.05 Å, which is averaged out in the structure that is given.", "Without a U, the gap in r²SCAN of a compound with moments on an open d shell can be several times too narrow."]}, "run_times": {"this_property": ["HSE06 single point with band energies (18 atoms, 18 k-points, bands at 6 k-points, spin-polarised): 72 s on 16 vCPUs (Intel Xeon).", "r²SCAN single point with independent-particle optics (18 atoms, 224 k-points, 165 bands, k·p interpolation between the k-points, spin-polarised): 2.3 min on 16 vCPUs (Intel Xeon).", "r²SCAN single point with independent-particle optics (18 atoms, 224 k-points, 1 k-point for the optics, 33 empty bands, spin-polarised): 2.1 min on 16 vCPUs (Intel Xeon).", "Together these used 89 vCPU-minutes."]}}